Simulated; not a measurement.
{"formula": "Sc3Cu3Sb4", "space_group": "I-43d", "property": "electric field gradients and quadrupole couplings", "method": {"name": "r²SCAN", "program": "dft", "known_error": "In our tests on 74 crystals, 83 quadrupole couplings of various elements lay typically 10% from the measured ones, and within 25% four times in five, though small ones can be far off."}, "notes": ["The gradients are for atoms at rest. Vzz is the tensor's principal value of largest size. A coupling is the size of eQVzz/h, for the isotope's tabulated quadrupole moment Q (Stone, IAEA, INDC(NDS)-0833, 2021).", "Spin–orbit coupling is left out, which can move the gradients at and beside Sb. In our tests it moved some heavy elements' by next to nothing, and Bi's in Bi₂Se₃ by over half."], "caution": "The crystal's structure or ground state is in some doubt; see the notes after the results.", "values": {"sites": {"Sc": {"Vzz_1e21_V_per_m2": 1.68, "asymmetry": 0.0, "isotope": "45Sc", "quadrupole_coupling_size_MHz": 8.92, "highest_NQR_line_MHz": 1.91}, "Cu": {"Vzz_1e21_V_per_m2": 0.92, "asymmetry": 0.0, "Vzz_axis": "along ⟨100⟩", "isotope": "63Cu", "quadrupole_coupling_size_MHz": 4.87, "highest_NQR_line_MHz": 2.44}, "Sb": {"Vzz_1e21_V_per_m2": -13.1, "asymmetry": 0.0, "isotope": "121Sb", "quadrupole_coupling_size_MHz": 171, "highest_NQR_line_MHz": 51.4}}}, "structure": {"cell": {"a": 9.282}, "sites": [["Sc", "12a", 0.375, 0, 0.25], ["Cu", "12b", 0.875, 0, 0.25], ["Sb", "16c", 0.0791, 0.0791, 0.0791]], "relaxed_in": "r²SCAN", "starting_structure": "a calculated one from the Alexandria database"}, "ground_state": {"method": "r²SCAN", "program": "dft", "energy_above_hull_meV_per_atom": 50, "magnetic_order": "none"}, "notes_on_the_results": {"notes": ["Among the atoms of Cu, Vzz lies along 3 different directions.", "By Löwdin's projections, Cu's d orbitals hold 9.72 electrons, and dxy + dx²−y² − (dxz + dyz)/2 − dz² is +0.02, with z along the axis of Vzz. These counts move charge from anions to cations, so they compare only between sites with like neighbours, and to about 0.03 electron. A positive imbalance makes Vzz more positive, but uneven p orbitals, which aren't counted, often outweigh it.", "The remaining notes are on the crystal's structure and ground state.", "The ground state's band edges weren't searched for again with spin–orbit coupling, so its gap with that may be too wide.", "In r²SCAN, a gap as narrow as this crystal's is often half the real one, or less."]}, "run_times": {"this_property": ["r²SCAN single point with electric field gradients (20 atoms, 5×5×5 k-mesh): 23 s on 4 vCPUs (AMD EPYC).", "r²SCAN single point (20 atoms, 5×5×5 k-mesh): 34 s on 4 vCPUs (AMD EPYC).", "Together these used 3.8 vCPU-minutes."]}}